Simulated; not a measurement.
{"formula": "Sc3Au3Sb4", "space_group": "I-43d", "property": "effective masses", "method": {"name": "r²SCAN without spin–orbit coupling or phonons, as the bare bands' conductivity masses, averaged over each edge's carriers at 300 K", "program": "The DFT code and BoltzTraP2 26.3.1", "known_error": "In our tests against HSE06 with spin–orbit coupling, r²SCAN's mean masses were 8% off for the electrons of 12 semiconductors and 13% off for the holes of nine, which were mostly too light."}, "notes": ["The distance to the next band is the least at one k-point, among the states within 0.1 eV of the edge.", "Spin–orbit coupling on its heavy atoms can change the masses markedly.", "Coordinates of k are in the reciprocal axes of the conventional cell."], "caution": "The crystal's structure or ground state is in some doubt; see the notes after the results.", "structure": {"cell": {"a": 9.635}, "sites": [["Sc", "12a", 0.375, 0, 0.25], ["Au", "12b", 0.875, 0, 0.25], ["Sb", "16c", 0.0914, 0.0914, 0.0914]], "relaxed_in": "r²SCAN", "starting_structure": "a calculated one from the Alexandria database"}, "values": {"electron_mass_mₑ": 0.36, "electron_density_of_states_mass_mₑ": 0.56, "effective_density_of_conduction_states_at_300_K_per_cm3": 1.1e+19, "conduction_bottom_at": "Γ", "distance_to_the_next_conduction_band_eV": 0.0, "hole_mass_mₑ": 1.1, "hole_density_of_states_mass_mₑ": 6.0, "effective_density_of_valence_states_at_300_K_per_cm3": 3.7e+20, "valence_top_at": "near k = (0.3, 0.3, 0)", "distance_to_the_next_valence_band_eV": 0.0}, "ground_state": {"method": "r²SCAN", "program": "dft", "energy_above_hull_meV_per_atom": 47, "magnetic_order": "none"}, "notes_on_the_results": {"notes": ["Two bands meet at the conduction bottom, to within 5 meV.", "The remaining notes are on the crystal's structure and ground state.", "Without spin–orbit coupling, a narrow gap in r²SCAN of a compound of Sb, Te, Hg or Tl can be too wide as well as too narrow."]}, "run_times": {"this_property": ["r²SCAN single point with band energies, 2 runs (20 atoms, 4×4×4 k-mesh): 17 s (bands at 1 k-point) and 24 s (bands at 10 k-points) on 4 vCPUs (AMD EPYC).", "r²SCAN single point with band energies, 6 runs (20 atoms, 4×4×4 k-mesh): from 27 s (bands at 65 k-points) to 2.9 min (bands at 320 k-points) on 16 vCPUs, summing to 8.7 min.", "BoltzTraP2, band interpolation and Boltzmann transport (20 atoms, 6 bands, 494 irreducible k-points): 7 s on 4 vCPUs (Intel Xeon).", "Together these used 2.4 vCPU-hours."]}}